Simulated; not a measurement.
{"formula": "Y4PdSe3", "space_group": "Cmmm", "property": "relaxed structure and formation energy", "method": {"name": "r²SCAN", "program": "dft", "known_error": "On compounds other than oxides and halides in our tests, it missed measured formation enthalpies by 0.06 eV per atom and volumes by 1.6% on average. Its competing phases and elements may have used any of our builds. Put on one zero, their energies agreed within 0.13 meV per atom in nine of ten, but about one magnetic run in fifty ended in another state."}, "notes": ["A learned potential took the relaxation's first steps, and DFT finished it. No distortion of lower symmetry was looked for, except any that an order of spins or orbitals brings, so the crystal may be unstable against one.", "The hull is built from a list of measured and predicted phases of these elements, in the same method. Most of those were relaxed by a learned potential and then loosely by DFT, which in a few left the potential's cell as it was.", "In our tests the cohesive energies of 22 transition metals missed by 0.4 eV per atom on average, and a compound carries its elements' errors in proportion.", "The states at the Fermi level are averaged over about 0.1 eV.", "A label such as Y1 counts that element's sites, in the structure's order.", "The formation energy is relative to hcp Y (ferromagnetic in r²SCAN, unlike the real metal; the moments lower that metal by about 40 meV per Y atom), fcc Pd (ferromagnetic in r²SCAN, unlike the real metal; the moments lower that metal by about 10 meV per Pd atom) and trigonal Se.", "Our list of phases has no other structure of this formula, so none was compared."], "structure": {"cell": {"a": 8.288, "b": 11.65, "c": 4.019}, "sites": [["Y", "4g", 0.2643, 0, 0], ["Y", "4j", 0, 0.2536, 0.5], ["Pd", "2c", 0.5, 0, 0.5], ["Se", "2d", 0, 0, 0.5], ["Se", "4e", 0.25, 0.25, 0]], "relaxed_in": "r²SCAN", "before_relaxation": {"source": "a calculated one from the Alexandria database", "space_group": "Cmmm", "cell": {"a": 8.322, "b": 11.645, "c": 4.033}, "sites": [["Y", "4g", 0.2598, 0, 0], ["Y", "4j", 0, 0.2518, 0.5], ["Pd", "2c", 0.5, 0, 0.5], ["Se", "2d", 0, 0, 0.5], ["Se", "4e", 0.25, 0.25, 0]]}}, "values": {"formation_energy_eV_per_atom": -1.729, "energy_above_hull_meV_per_atom": 31, "cohesive_energy_eV_per_atom": 5.25, "band_gap_eV": 0.0, "states_at_fermi_level_per_eV_per_atom": 0.48, "unenhanced_sommerfeld_coefficient_mJ_per_K2_per_mol_of_atoms": 1.14, "density_g_per_cm3": 5.98, "volume_Å3_per_atom": 24.25, "magnetic_order": "none", "dimensions_of_bonding": 3, "is_polar": false, "nearest_neighbours_Å": {"Y–Pd": 2.8, "Y–Se": 2.89}, "neighbours": {"Y1": "2 Pd at 2.80 Å and 4 Se (2 at 2.91 and 2 at 2.97 Å)", "Y2": "1 Pd at 2.87 Å and 5 Se (4 at 2.89 and 1 at 2.95 Å)", "Pd": "6 Y (4 at 2.80 and 2 at 2.87 Å) [octahedron]", "Se1": "6 Y (2 at 2.95 and 4 at 2.97 Å)", "Se2": "6 Y (4 at 2.89 and 2 at 2.91 Å)"}, "shortest_distances_of_other_pairs_Å": {"Y–Y": 3.91}, "lowest_mixture_of_other_formulas": [{"formula": "Y6PdSe5", "space_group": "C2/m", "share_of_atoms": 0.9, "formation_energy_eV_per_atom": -1.854, "structure_is_from": "Alexandria"}, {"formula": "YPd", "space_group": "Cmcm", "share_of_atoms": 0.1, "formation_energy_eV_per_atom": -0.921, "structure_is_from": "the Materials Project"}], "energy_above_that_mixture_meV_per_atom": 31}, "notes_on_the_results": {"notes": ["Through its 4 Se, Y1 shares edges with 5 Y, and corners with 10 Y (Y–Se–Y 85 to 180°). Through its 5 Se, Y2 shares edges with 8 Y, and corners with 9 Y (Y–Se–Y 88 to 180°). That count leaves out Pd.", "No lower state came from starting with parallel or opposed spins."]}, "run_times": {"relaxation_and_ground_state": ["The learned potential PET-MAD, first guess at the structure, which DFT may not use (8 atoms): 14 s on 4 vCPUs (AMD EPYC).", "r²SCAN single point, 9 runs (8 atoms): from 8 s (168 k-points, light settings) to 23 s (168 k-points, spin-polarised, light settings) on 4 vCPUs (AMD EPYC), summing to 2.2 min.", "r²SCAN single point, 3 runs (16 atoms, spin-polarised, light settings): from 12 s (84 k-points) to 16 s (90 k-points) on 16 vCPUs (AMD EPYC), summing to 40 s.", "r²SCAN relaxation (8 atoms, 224 k-points, 5 steps): 10 s on 16 vCPUs (AMD EPYC).", "r²SCAN single point with band energies (8 atoms, 240 k-points, bands at 185 k-points): 11 s on 16 vCPUs (AMD EPYC).", "Together these used 26 vCPU-minutes."]}}